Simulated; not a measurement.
{"formula": "Ni6ZnAl", "space_group": "P-6m2", "property": "magnetic ground state among collinear orders", "method": {"name": "r²SCAN", "program": "dft", "known_error": "On metals of V to Ni other than oxides and halides in our tests, it told rightly whether a magnet has a net moment or is an antiferromagnet in 82 of 96, made strong magnets' net moments 14% too large on average, and gave moments to 13 of 22 that have no magnetic order. Its competing phases and elements may have used any of our builds. Put on one zero, their energies agreed within 0.13 meV per atom in nine of ten, but about one magnetic run in fifty ended in another state."}, "notes": ["The moments are spins alone, and a site's is that within a sphere whose radius is about 0.4 of its atom's shortest bond.", "A label such as Ni1 counts that element's sites, in the structure's order.", "Moments that are too large can reverse the polarisation's sign, as they do in iron.", "In our tests r²SCAN made most magnetic metals' net moments too large, a few by over half. A weak moment can be several times too large, and even a large one may not be real."], "caution": "Some of these results are doubtful; see the notes after them.", "structure": {"cell": {"a": 5.014, "c": 4.049}, "sites": [["Ni", "3j", 0.5028, 0.4972, 0], ["Ni", "3k", 0.8311, 0.1689, 0.5], ["Zn", "1a", 0, 0, 0], ["Al", "1d", "1/3", "2/3", 0.5]], "relaxed_in": "r²SCAN", "starting_structure": "a calculated one from the Open Quantum Materials Database"}, "values": {"magnetic_order": "ferromagnetic", "kind_of_order_is_decided_in_this_method": true, "net_moment_μB_per_formula_unit": 2.41, "magnetisation_T": 0.32, "site_moments_μB": {"Ni1": 0.46, "Ni2": 0.47, "Al": -0.03}, "spin_polarisation_at_fermi_level_percent": -59, "list_of_orders": [{"order": "parallel spins", "energy_meV_per_magnetic_atom": 0}, {"order": "spins opposed in none of the Ni1–Ni1 pairs at 2.46 Å, none of the Ni2–Ni2 pairs at 2.47 Å, 2/3 at 2.54 Å and none at 4.05 Å", "energy_meV_per_magnetic_atom": 12.1}, {"order": "spins opposed in none of the Ni2–Ni2 pairs at 2.47 Å, none at 2.54 Å and all at 4.05 Å (0.4 μB on only half of the Ni)", "energy_meV_per_magnetic_atom": 30}]}, "ground_state": {"method": "r²SCAN", "program": "dft", "energy_above_hull_meV_per_atom": 25}, "notes_on_the_results": {"notes": ["By their coarse meshes of k-points, the list's energies can be several meV off.", "The polarisation is averaged over about 0.1 eV, and is negative since it favours the minority spin.", "Another structure of this formula, one from Alexandria in space group P4/mmm, lies 13 meV per atom below the crystal.", "This is the lowest state found from 11 collinear starts. The list's distances and energies, per Ni, are from rougher runs with fewer k-points, on the structure relaxed from parallel spins. With the two compared states relaxed and with the full k-points, the best other state lies 13.3 meV per Ni higher. The list leaves out further states, from +32 up."]}}